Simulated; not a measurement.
{"series": "Capture at the levels of Ti_Ga in zinc-blende GaP", "what_changes": "the charge", "about": "These values are gathered from the members' own records, and the series may have further members that aren't given here. A pair of members is compared in the methods that have both. The methods disagree on it if two put it in opposite orders, each by more than any stated margin, and it's otherwise too close to tell if one is within that margin. Signs are counted likewise. A percentage is null where the mean size is within the margin. Agreement between methods doesn't show that they're right.", "quantities": [{"quantity": "the level above the valence band, in eV", "methods_and_checks": ["DFT, in supercells of 120 to 224 sites, with the screened hybrid HSE06, r²SCAN with 1/ε∞ of exact exchange (DD-r²SCAN), the middle-range hybrid HISS and plain r²SCAN. Each has its own band edges and its own curves, along the line between the two charges' minima. A small v is a vacancy. HSE06's levels passed their lab check, missing 55 measured ones, mostly in Si, Ge and GaN, by 0.13 eV on average (10% of the gap), while HISS's and r²SCAN's failed it. HSE06's differences within a host missed by 0.14 eV, nearly their own mean size, its only three in oxides were about 0.4 eV too shallow, and no gate oxide or silicon nitride was checked."], "members": [{"member": "(+1/0)", "HSE06": 0.57, "DD-r²SCAN": 0.67, "HISS": 0.41, "r²SCAN": 0.57}, {"member": "(0/-1)", "HSE06": 1.54, "DD-r²SCAN": 1.52, "HISS": 1.64, "r²SCAN": 1.27}], "agreement": {"margin": 0.03, "all methods": {"on_each_member's_sign": {"agree": 2, "disagree": 0}, "on_each_pair's_order": {"agree": 1, "disagree": 0}}, "DD-r²SCAN against HSE06": {"on_each_member's_sign": {"agree": 2, "disagree": 0}, "on_each_pair's_order": {"agree": 1, "disagree": 0}, "mean_difference": 0.04, "mean_absolute_difference_as_percent_of_the_mean_size": 5.7, "mean_absolute_difference_in_changes_between_members_as_percent_of_their_mean_size": 12.4}, "HISS against HSE06": {"on_each_member's_sign": {"agree": 2, "disagree": 0}, "on_each_pair's_order": {"agree": 1, "disagree": 0}, "mean_difference": -0.03, "mean_absolute_difference_as_percent_of_the_mean_size": 12.3, "mean_absolute_difference_in_changes_between_members_as_percent_of_their_mean_size": 26.8}, "r²SCAN against HSE06": {"on_each_member's_sign": {"agree": 2, "disagree": 0}, "on_each_pair's_order": {"agree": 1, "disagree": 0}, "mean_difference": -0.135, "mean_absolute_difference_as_percent_of_the_mean_size": 12.8, "mean_absolute_difference_in_changes_between_members_as_percent_of_their_mean_size": 27.8}}}, {"quantity": "the mean of the two charges' relaxation energies, in eV", "methods_and_checks": ["DFT, in supercells of 120 to 224 sites, with the screened hybrid HSE06, r²SCAN with 1/ε∞ of exact exchange (DD-r²SCAN), the middle-range hybrid HISS and plain r²SCAN. Each has its own band edges and its own curves, along the line between the two charges' minima. A small v is a vacancy. These missed their lab check: 20 in HSE06, mostly in GaN, were too large by 0.17 eV on average (53% of their mean), as an offset and not a factor, though changes within a host were good to 28%."], "members": [{"member": "(+1/0)", "HSE06": 0.16, "DD-r²SCAN": 0.14, "HISS": 0.19, "r²SCAN": 0.12}, {"member": "(0/-1)", "HSE06": 0.1, "DD-r²SCAN": 0.1, "HISS": 0.12, "r²SCAN": 0.08}], "agreement": {"margin": 0.03, "all methods": {"on_each_member's_sign": {"agree": 2, "disagree": 0}, "on_each_pair's_order": {"agree": 1, "disagree": 0}}, "DD-r²SCAN against HSE06": {"on_each_member's_sign": {"agree": 2, "disagree": 0}, "on_each_pair's_order": {"agree": 1, "disagree": 0}, "mean_difference": -0.01, "mean_absolute_difference_as_percent_of_the_mean_size": 7.7, "mean_absolute_difference_in_changes_between_members_as_percent_of_their_mean_size": 33.3}, "HISS against HSE06": {"on_each_member's_sign": {"agree": 2, "disagree": 0}, "on_each_pair's_order": {"agree": 1, "disagree": 0}, "mean_difference": 0.025, "mean_absolute_difference_as_percent_of_the_mean_size": 19.2, "mean_absolute_difference_in_changes_between_members_as_percent_of_their_mean_size": 16.7}, "r²SCAN against HSE06": {"on_each_member's_sign": {"agree": 2, "disagree": 0}, "on_each_pair's_order": {"agree": 1, "disagree": 0}, "mean_difference": -0.03, "mean_absolute_difference_as_percent_of_the_mean_size": 23.1, "mean_absolute_difference_in_changes_between_members_as_percent_of_their_mean_size": 33.3}}}]}